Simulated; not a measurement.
{"material": "Nb(110) on W₂C(111) (ζ-Fe₂N structure)", "family": "metal films on ceramics with which they would react", "design": {"metal": "Nb(110)", "substrate": "W2C(111)"}, "interface": "Nb(110) on W₂C(111) (ζ-Fe₂N structure)", "metal_structure": "bcc", "model": "A clean film on a clean face, at 0 K. It is strained to a common cell with at least six of its atoms to a layer, and never to a smaller one or a multiple of that, even where the two lattices match, so it usually meets the face at many different sites. The work of adhesion is the work to part them, or twice the metal's surface energy if that is less. The contact angle follows from it by the Young–Dupré equation.", "method": "r²SCAN+rVV10 with PAW at 450 eV, in the DFT code. The learned potential PET-MAD searched for the face's reconstruction and the film's placing, and DFT relaxed the lowest that it found, with the ceramic's lower half held and the film's outer layers rigid. There is no dipole correction. Each material's crystal and surface energy, and an insulator's band edges, were calculated once beforehand, and aren't among this design's timed runs.", "check_against_measurements": {"summary": "This method failed its check. On 45 pairs that would react, changes in the work of adhesion were 1.3 J/m² from those of liquid drops, mostly read at second hand, where 0.45 was allowed and predicting none gives 0.94. Under half of the large changes had the right sign. The drops' works were divided by 0.78, for temperature. A real drop lies on the products of its reaction, while this film lies on the unreacted crystal. The angle was not scored, and the height and any barrier are unchecked.", "properties": {}}, "work_of_adhesion_J_per_m2": 4.23, "work_to_part_J_per_m2": 4.23, "work_to_part_before_sides_relax_J_per_m2": 5.21, "work_to_part_by_PET_MAD_J_per_m2": 3.87, "given_back_as_sides_relax_J_per_m2": {"film": 0.6, "ceramic": 0.37}, "contact_angle_degrees": 45, "metal_surface_energy_J_per_m2": 2.48, "ceramic_surface_energy_mean_of_both_faces_J_per_m2": 3.06, "first_layer_above_highest_ceramic_atom_angstrom": 1.71, "first_layer_to_nearest_ceramic_atom": {"Nb–W": {"least_angstrom": 2.48, "mean_angstrom": 2.76, "film_atoms": 13, "film_atoms_near_the_least": 9, "near_means_within_angstrom": 0.35}, "Nb–C": {"least_angstrom": 2.16, "mean_angstrom": 3.05, "film_atoms": 13, "film_atoms_near_the_least": 4, "near_means_within_angstrom": 0.35}}, "in_the_top_angstrom_of_a_cell_of_the_bare_face": "3 W and 3 C", "area_angstrom2": 98.1, "film_principal_strains": [0.0242, -0.0403], "angle_as_laid_between_film_shortest_in_plane_bond_and_face_shortest_repeat_degrees": 22.1, "k_mesh": [4, 2, 1], "crystals": ["W₂C is indexed in Pbcn, with a = 4.710 Å, b = 6.064 Å, c = 5.195 Å, as DFT relaxed it. It started from the Materials Project's entry mp-2034, which PET-MAD relaxed first."], "structure_relaxed_by_PET_MAD": {"cell_angstrom": [[7.013, 0.0, 0.0], [0.685, 13.993, 0.0], [0.0, 0.0, 28.088]], "elements": ["W", "W", "W", "W", "C", "C", "C", "C", "W", "W", "W", "W", "C", "C", "C", "C", "W", "W", "W", "W", "W", "W", "W", "W", "W", "W", "W", "W", "C", "C", "C", "C", "W", "W", "W", "W", "C", "C", "C", "C", "W", "W", "W", "W", "W", "W", "W", "W", "W", "W", "W", "W", "C", "C", "C", "C", "W", "W", "W", "W", "C", "C", "C", "C", "W", "W", "W", "W", "W", "W", "W", "W", "Nb", "Nb", "Nb", "Nb", "Nb", "Nb", "Nb", "Nb", "Nb", "Nb", "Nb", "Nb", "Nb", "Nb", "Nb", "Nb", "Nb", "Nb", "Nb", "Nb", "Nb", "Nb", "Nb", "Nb", "Nb", "Nb", "Nb", "Nb", "Nb", "Nb", "Nb", "Nb", "Nb", "Nb", "Nb", "Nb", "Nb", "Nb", "Nb", "Nb", "Nb", "Nb", "Nb", "Nb", "Nb", "Nb", "Nb", "Nb", "Nb", "Nb", "Nb", "Nb"], "positions_angstrom": [[0.336, 6.706, 5.623], [4.184, 13.702, 5.623], [2.642, 4.711, 5.773], [6.491, 11.707, 5.773], [2.204, 1.266, 5.622], [6.052, 8.263, 5.622], [0.563, 4.571, 5.5], [4.412, 11.567, 5.5], [5.583, 4.457, 6.158], [2.419, 11.454, 6.158], [0.819, 2.601, 6.373], [4.668, 9.598, 6.373], [4.114, 6.001, 6.308], [0.95, 12.998, 6.308], [5.733, 2.38, 6.342], [2.569, 9.376, 6.342], [3.662, 2.369, 6.717], [0.498, 9.366, 6.717], [5.795, 0.372, 6.924], [2.631, 7.369, 6.924], [1.677, 0.063, 7.44], [5.526, 7.06, 7.44], [0.806, 5.139, 7.73], [4.655, 12.136, 7.73], [3.631, 4.931, 8.267], [7.48, 11.927, 8.267], [5.86, 3.022, 8.517], [2.696, 10.019, 8.517], [3.779, 2.855, 8.732], [0.615, 9.852, 8.732], [2.195, 6.405, 8.719], [6.044, 13.402, 8.719], [1.697, 2.727, 8.983], [5.546, 9.723, 8.983], [3.946, 0.824, 9.302], [0.782, 7.821, 9.302], [0.277, 4.201, 9.532], [4.126, 11.198, 9.532], [1.859, 0.703, 9.532], [5.708, 7.7, 9.532], [6.784, 0.558, 9.762], [3.627, 7.549, 9.709], [5.785, 5.634, 10.012], [2.643, 12.626, 10.027], [1.694, 5.361, 10.544], [5.623, 12.351, 10.548], [3.914, 3.502, 10.728], [0.824, 10.511, 10.73], [6.745, 3.158, 11.231], [3.702, 10.116, 11.221], [2.037, 1.247, 11.6], [5.966, 8.275, 11.518], [6.92, 1.056, 11.758], [3.805, 8.053, 11.7], [6.876, 3.868, 13.269], [4.003, 10.666, 13.247], [4.8, 0.951, 12.14], [1.702, 7.935, 11.991], [3.924, 6.018, 12.181], [0.934, 13.004, 12.29], [3.364, 2.41, 12.62], [7.36, 9.343, 12.647], [1.774, 6.019, 12.718], [5.791, 12.947, 12.64], [6.657, 5.857, 12.751], [3.667, 12.694, 12.782], [1.962, 3.963, 12.947], [6.03, 10.888, 12.892], [4.806, 3.641, 13.345], [1.952, 10.415, 13.358], [7.093, 1.845, 13.655], [4.317, 8.591, 13.631], [11.312, 10.985, 15.369], [8.651, 12.069, 15.361], [6.056, 13.181, 14.852], [10.501, 14.142, 15.179], [8.034, 15.043, 15.965], [5.476, 16.112, 15.565], [9.965, 17.185, 15.522], [7.383, 18.291, 15.432], [11.669, 19.424, 15.264], [9.07, 20.436, 15.061], [6.377, 21.412, 15.551], [10.38, 22.732, 15.622], [6.95, 9.748, 15.322], [5.023, 9.26, 17.835], [9.321, 10.381, 17.858], [6.63, 11.41, 17.756], [11.071, 12.502, 17.777], [8.474, 13.468, 17.927], [5.792, 14.586, 17.854], [10.267, 15.703, 17.887], [7.605, 16.827, 17.982], [11.993, 17.884, 17.859], [9.379, 18.955, 17.798], [6.737, 19.992, 17.83], [11.061, 21.053, 17.796], [8.372, 22.173, 17.81], [11.593, 10.866, 20.257], [8.948, 11.942, 20.257], [6.304, 13.018, 20.257], [10.672, 14.095, 20.257], [8.028, 15.171, 20.257], [5.383, 16.248, 20.257], [9.751, 17.324, 20.257], [7.107, 18.401, 20.257], [11.475, 19.477, 20.257], [8.831, 20.553, 20.257], [6.186, 21.63, 20.257], [10.554, 22.706, 20.257], [7.225, 9.789, 20.257], [5.041, 9.251, 22.588], [9.409, 10.328, 22.588], [6.764, 11.404, 22.588], [11.133, 12.48, 22.588], [8.488, 13.557, 22.588], [5.844, 14.633, 22.588], [10.212, 15.71, 22.588], [7.567, 16.786, 22.588], [11.936, 17.862, 22.588], [9.291, 18.939, 22.588], [6.646, 20.015, 22.588], [11.015, 21.092, 22.588], [8.37, 22.168, 22.588]]}, "structure_relaxed_by_DFT": {"cell_angstrom": [[7.013, 0.0, 0.0], [0.685, 13.993, 0.0], [0.0, 0.0, 28.088]], "elements": ["W", "W", "W", "W", "C", "C", "C", "C", "W", "W", "W", "W", "C", "C", "C", "C", "W", "W", "W", "W", "W", "W", "W", "W", "W", "W", "W", "W", "C", "C", "C", "C", "W", "W", "W", "W", "C", "C", "C", "C", "W", "W", "W", "W", "W", "W", "W", "W", "W", "W", "W", "W", "C", "C", "C", "C", "W", "W", "W", "W", "C", "C", "C", "C", "W", "W", "W", "W", "W", "W", "W", "W", "Nb", "Nb", "Nb", "Nb", "Nb", "Nb", "Nb", "Nb", "Nb", "Nb", "Nb", "Nb", "Nb", "Nb", "Nb", "Nb", "Nb", "Nb", "Nb", "Nb", "Nb", "Nb", "Nb", "Nb", "Nb", "Nb", "Nb", "Nb", "Nb", "Nb", "Nb", "Nb", "Nb", "Nb", "Nb", "Nb", "Nb", "Nb", "Nb", "Nb", "Nb", "Nb", "Nb", "Nb", "Nb", "Nb", "Nb", "Nb", "Nb", "Nb", "Nb", "Nb"], "positions_angstrom": [[0.336, 6.706, 5.623], [4.184, 13.702, 5.623], [2.642, 4.711, 5.773], [6.491, 11.707, 5.773], [2.204, 1.266, 5.622], [6.052, 8.263, 5.622], [0.563, 4.571, 5.5], [4.412, 11.567, 5.5], [5.583, 4.457, 6.158], [2.419, 11.454, 6.158], [0.819, 2.601, 6.373], [4.668, 9.598, 6.373], [4.114, 6.001, 6.308], [0.95, 12.998, 6.308], [5.733, 2.38, 6.342], [2.569, 9.376, 6.342], [3.662, 2.369, 6.717], [0.498, 9.366, 6.717], [5.795, 0.372, 6.924], [2.631, 7.369, 6.924], [1.677, 0.063, 7.44], [5.526, 7.06, 7.44], [0.806, 5.139, 7.73], [4.655, 12.136, 7.73], [3.631, 4.931, 8.267], [7.48, 11.927, 8.267], [5.86, 3.022, 8.517], [2.696, 10.019, 8.517], [3.779, 2.855, 8.732], [0.615, 9.852, 8.732], [2.195, 6.405, 8.719], [6.044, 13.402, 8.719], [1.697, 2.727, 8.983], [5.546, 9.723, 8.983], [3.946, 0.824, 9.302], [0.782, 7.821, 9.302], [0.277, 4.201, 9.532], [4.126, 11.198, 9.532], [1.859, 0.703, 9.532], [5.708, 7.7, 9.532], [6.778, 0.579, 9.748], [3.626, 7.562, 9.697], [5.815, 5.632, 10.049], [2.671, 12.635, 10.058], [1.724, 5.347, 10.522], [5.618, 12.345, 10.524], [3.926, 3.531, 10.719], [0.834, 10.545, 10.722], [6.752, 3.162, 11.236], [3.669, 10.127, 11.212], [2.026, 1.263, 11.594], [5.929, 8.278, 11.532], [6.926, 1.074, 11.744], [3.786, 8.076, 11.69], [6.871, 3.872, 13.26], [3.933, 10.72, 13.234], [4.803, 1.0, 12.11], [1.685, 7.987, 11.962], [3.899, 6.05, 12.24], [0.867, 13.028, 12.326], [3.353, 2.426, 12.645], [7.332, 9.392, 12.612], [1.77, 6.057, 12.668], [5.75, 12.981, 12.613], [6.666, 5.841, 12.656], [3.639, 12.747, 12.726], [1.951, 3.983, 12.923], [5.955, 10.901, 12.856], [4.788, 3.691, 13.338], [1.881, 10.501, 13.373], [7.1, 1.848, 13.66], [4.233, 8.659, 13.63], [11.239, 11.027, 15.351], [8.6, 12.09, 15.382], [5.989, 13.196, 14.832], [10.442, 14.174, 15.133], [8.023, 15.045, 15.994], [5.45, 16.105, 15.522], [9.974, 17.207, 15.509], [7.377, 18.323, 15.405], [11.628, 19.428, 15.297], [9.028, 20.434, 15.048], [6.322, 21.388, 15.473], [10.313, 22.745, 15.6], [6.861, 9.724, 15.25], [4.992, 9.263, 17.772], [9.31, 10.379, 17.834], [6.588, 11.387, 17.708], [11.04, 12.51, 17.741], [8.465, 13.454, 17.887], [5.776, 14.601, 17.796], [10.253, 15.708, 17.84], [7.597, 16.872, 17.938], [11.988, 17.908, 17.81], [9.373, 18.982, 17.768], [6.72, 20.031, 17.782], [11.037, 21.096, 17.738], [8.336, 22.198, 17.742], [11.577, 10.881, 20.168], [8.932, 11.957, 20.168], [6.288, 13.034, 20.168], [10.656, 14.11, 20.168], [8.012, 15.186, 20.168], [5.367, 16.263, 20.168], [9.735, 17.339, 20.168], [7.091, 18.416, 20.168], [11.459, 19.492, 20.168], [8.814, 20.569, 20.168], [6.17, 21.645, 20.168], [10.538, 22.721, 20.168], [7.209, 9.804, 20.168], [5.025, 9.266, 22.498], [9.393, 10.343, 22.498], [6.748, 11.419, 22.498], [11.116, 12.496, 22.498], [8.472, 13.572, 22.498], [5.828, 14.648, 22.498], [10.196, 15.725, 22.498], [7.551, 16.801, 22.498], [11.919, 17.878, 22.498], [9.275, 18.954, 22.498], [6.63, 20.03, 22.498], [10.999, 21.107, 22.498], [8.354, 22.183, 22.498]]}, "notes_on_the_results": {"warnings": ["By PET-MAD's energies of known phases, these two would react, by 0.28 eV an atom. This is their contact before any new phase has grown."]}, "run_times": ["search of a film's placings with PET-MAD (124 atoms): 72 s on 16 vCPUs (Intel Xeon).", "r²SCAN+rVV10 relaxation of a slab, 5 runs (52 to 124 atoms): 54 to 862 s each on 16 vCPUs (AMD EPYC, Intel Xeon)."]}